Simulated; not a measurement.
{"material": "YPt2Si2", "space_group": "I4/mmm (139)", "method": "Plane-wave PAW DFT in our DFT code, on a perfect, fully ordered crystal, which may really be disordered, or stable only at another pressure or temperature. The main method, r²SCAN, relaxed it at 0 K within its space group, and searched its primitive cell for a lower electronic or magnetic state. Its Fermi surface is in r²SCAN, PBEsol, LAK (the meta-GGA of Lebeda, Aschebrock and Kümmel), HSE06 and r²SCAN with spin–orbit coupling, all from that structure and any moments, with no further search. Spin–orbit coupling is left out unless it's named. The interpolated bands were cut into sheets at a row of energies, for a thermal mean at 295 K, and Chambers's formula was summed over the electrons' semiclassical orbits on them, without magnetic breakdown. Except in any section on phonons, the scattering isn't calculated. Every state is assumed to have either the same mean free path λ or the same relaxation time, whose size then cancels from the weak-field Hall coefficient.", "definitions": "The Hall tensor R is that of E = (R B) × J, and is negative for electrons. Its mean is a third of its trace. The Hall density is 1/|eR|, from that mean, and counts the carriers only for a single round pocket. ρλ is the resistivity times an equal path, and its mean is that of the mean conductivity. The Hall mobility is the size of the mean R over the mean resistivity, so in an anisotropic metal it mixes directions. It's left out where the anisotropy is extreme, or puts it above the mobility for every choice of axes. The ballistic conductance is per area of the named plane. x lies along a, y in the plane of a and b, and z at right angles to both.", "tests": "Our tests, as shares of a Hall tensor's largest component (or of 0.5e-10 m³/C, if that is more), for assumed scattering: in the main method, finer meshes and sheets moved about 4,000 metals' tensors at 0 K by a median 0.3%, about one in 100 by over 10%, and the worst by 56%. Our own sum over the triangles stands in for the orbits where the usual sheets failed, where ρλ differs over tenfold between directions, or where the tensors at 0 and 295 K lie very far apart. In PBEsol, VASP with BoltzTraP2 repeated 131 cells of up to 8 atoms within a median 2.5% for equal paths and 5% for equal times, though a tenth were over about 20% off, and the worst 73%. The finer settings moved the mean transverse magnetoresistance at 100 T nm by a median 0.3% of itself and up to 20%, where it's over 0.001%. HSE06's k-mesh is twice as coarse as the others', and neither it nor the phonons' meshes were tested.", "lab_check": "Our Hall coefficients missed their lab check, which was fixed beforehand for equal paths. In 15 nonmagnetic compounds at room temperature, two of them silicides and none an aluminide, the main method's differed from the measured ones by a median 59%, with one sign wrong, and 5 of 14 elements' signs were wrong too. For equal times the compounds' differed by 57%, with no sign wrong. With the phonons' own scattering they differed by 39%, with no sign wrong, in the 14 that gave a value. Most of the measurements are of films or were read off figures, and three doubtful ones were left out. Other studies of three of our worst misses, which we looked for only afterwards, differ from those used by up to tenfold and lie nearer to ours, so these figures may overstate our errors up to twofold.", "series": ["Crystals in I4/mmm with 2 Si, 1 Y and 2 X in the primitive cell: Hall coefficients"], "with_the_phonons'_scattering": "Its phonons weren't calculated, so its stability is unchecked too.", "Hall_coefficient_at_295_K_for_assumed_scattering_1e-10_m3_C": {"r²SCAN": {"equal_mean_free_paths": {"field along a": 1.59, "field along c": -0.165, "mean": 1.01}, "equal_relaxation_times": {"field along a": 1.76, "field along c": -1.38, "mean": 0.715}}, "PBEsol": {"equal_mean_free_paths": {"field along a": 1.54, "field along c": 0.047, "mean": 1.04}, "equal_relaxation_times": {"field along a": 1.81, "field along c": -1.06, "mean": 0.851}}, "LAK": {"equal_mean_free_paths": {"field along a": 1.67, "field along c": -0.112, "mean": 1.08}, "equal_relaxation_times": {"field along a": 1.75, "field along c": -1.34, "mean": 0.718}}, "HSE06": {"equal_mean_free_paths": {"field along a": 1.85, "field along c": -0.497, "mean": 1.07}, "equal_relaxation_times": {"field along a": 1.77, "field along c": -1.62, "mean": 0.637}}, "r²SCAN with spin–orbit coupling": {"equal_mean_free_paths": {"field along a": 2.06, "field along c": -0.084, "mean": 1.34}, "equal_relaxation_times": {"field along a": 2.07, "field along c": -1.1, "mean": 1.01}}}, "its_mean_for_equal_paths": {"sign": "All 5 methods with a value have it positive, though they share that assumption.", "range_across_methods_1e-10_m3_C": 0.33, "as_percent_of_their_mean_size": 30.0}, "from_that_mean": {"r²SCAN": {"sign": "as of holes", "Hall_density_1e22_per_cm3": 6.2, "Hall_density_per_atom": 1.06, "Hall_mobility_for_each_nm_of_path_cm2_V_s": 0.897}, "PBEsol": {"sign": "as of holes", "Hall_density_1e22_per_cm3": 5.98, "Hall_density_per_atom": 1.02, "Hall_mobility_for_each_nm_of_path_cm2_V_s": 0.94}, "LAK": {"sign": "as of holes", "Hall_density_1e22_per_cm3": 5.8, "Hall_density_per_atom": 0.992, "Hall_mobility_for_each_nm_of_path_cm2_V_s": 0.96}, "HSE06": {"sign": "as of holes", "Hall_density_1e22_per_cm3": 5.83, "Hall_density_per_atom": 0.998, "Hall_mobility_for_each_nm_of_path_cm2_V_s": 0.949}, "r²SCAN with spin–orbit coupling": {"sign": "as of holes", "Hall_density_1e22_per_cm3": 4.64, "Hall_density_per_atom": 0.794, "Hall_mobility_for_each_nm_of_path_cm2_V_s": 1.11}}, "by_band_in_r²SCAN_for_equal_paths": {"about": "The bands near the Fermi level, upwards in energy, but for those with next to no part. Two that a screw axis sticks together on a face of the zone count as one.", "bands": [{"percent_of_the_conductivity": 21.2, "part_of_the_mean_Hall_coefficient_1e-10_m3_C": 1.26}, {"percent_of_the_conductivity": 56.8, "part_of_the_mean_Hall_coefficient_1e-10_m3_C": 0.72}, {"percent_of_the_conductivity": 22.0, "part_of_the_mean_Hall_coefficient_1e-10_m3_C": -0.971}]}, "magnetoresistance": {"about": "The rise of the resistivity in a field, in % and to no finer than 0.001, for equal paths. It depends only on the field times the path. A mean is over fields and currents along x, y and z. These values have no lab check.", "transverse_mean": {"r²SCAN": {"100 T nm": 0.87, "1000 T nm": 31.0}, "PBEsol": {"100 T nm": 0.84, "1000 T nm": 31.0}, "LAK": {"100 T nm": 0.88, "1000 T nm": 31.0}, "HSE06": {"100 T nm": 0.9, "1000 T nm": 30.0}, "r²SCAN with spin–orbit coupling": {"100 T nm": 0.7, "1000 T nm": 29.0}}, "longitudinal_mean": {"r²SCAN": {"100 T nm": 0.31, "1000 T nm": 10.0}, "PBEsol": {"100 T nm": 0.3, "1000 T nm": 10.0}, "LAK": {"100 T nm": 0.32, "1000 T nm": 10.0}, "HSE06": {"100 T nm": 0.32, "1000 T nm": 11.0}, "r²SCAN with spin–orbit coupling": {"100 T nm": 0.22, "1000 T nm": 9.2}}, "in_r²SCAN_at_100_T_nm": {"field along x": {"current along x": 0.35, "current along y": 0.8, "current along z": 1.1}, "field along y": {"current along x": 0.8, "current along y": 0.35, "current along z": 1.1}, "field along z": {"current along x": 0.76, "current along y": 0.76, "current along z": 0.23}}}, "Fermi_surface": {"r²SCAN": {"rho_lambda_1e-16_ohm_m2": {"along a": 12.7, "along c": 9.07, "mean": 11.2}, "mean_speed_1e5_m_s": 6.2, "ballistic_conductance_1e15_S_m2": {"(001)": 0.731, "(100)": 0.617, "(110)": 0.601, "(101)": 0.653, "(111)": 0.623}}, "PBEsol": {"rho_lambda_1e-16_ohm_m2": {"along a": 12.5, "along c": 9.09, "mean": 11.1}, "mean_speed_1e5_m_s": 5.87, "ballistic_conductance_1e15_S_m2": {"(001)": 0.734, "(100)": 0.625, "(110)": 0.613, "(101)": 0.661, "(111)": 0.633}}, "LAK": {"rho_lambda_1e-16_ohm_m2": {"along a": 12.7, "along c": 9.12, "mean": 11.2}, "mean_speed_1e5_m_s": 6.21, "ballistic_conductance_1e15_S_m2": {"(001)": 0.728, "(100)": 0.62, "(110)": 0.602, "(101)": 0.654, "(111)": 0.623}}, "HSE06": {"rho_lambda_1e-16_ohm_m2": {"along a": 13.1, "along c": 8.82, "mean": 11.3}, "mean_speed_1e5_m_s": 7.0, "ballistic_conductance_1e15_S_m2": {"(001)": 0.744, "(100)": 0.608, "(110)": 0.587, "(101)": 0.644, "(111)": 0.611}}, "r²SCAN with spin–orbit coupling": {"rho_lambda_1e-16_ohm_m2": {"along a": 13.5, "along c": 10.1, "mean": 12.1}, "mean_speed_1e5_m_s": 5.92, "ballistic_conductance_1e15_S_m2": {"(001)": 0.666, "(100)": 0.568, "(110)": 0.568, "(101)": 0.601, "(111)": 0.586}}}, "at_0_K": {"Hall_coefficient_1e-10_m3_C": {"r²SCAN": {"equal_mean_free_paths": {"field along a": 1.59, "field along c": -0.126, "mean": 1.02}, "equal_relaxation_times": {"field along a": 1.76, "field along c": -1.38, "mean": 0.715}}}, "largest_change_of_a_component_with_finer_meshes_and_sheets_in_r²SCAN": {"equal_mean_free_paths": {"1e-10_m3_C": 0.001, "percent_of_the_largest_component": 0.1}, "equal_relaxation_times": {"1e-10_m3_C": 0.0, "percent_of_the_largest_component": 0.0}}}, "copper_calculated_likewise": {"Hall_coefficient_at_295_K_1e-10_m3_C": {"with_the_phonons'_scattering": {"r²SCAN": -0.399, "PBEsol": -0.389, "RPBE": -0.477}, "equal_mean_free_paths": {"r²SCAN": -0.357, "PBEsol": -0.358, "LAK": -0.35, "HSE06": -0.375}, "equal_relaxation_times": {"r²SCAN": -0.452, "PBEsol": -0.453, "LAK": -0.444, "HSE06": -0.472}}, "transverse_magnetoresistance_at_100_T_nm_percent": {"r²SCAN": 0.027, "PBEsol": 0.027, "LAK": 0.027, "HSE06": 0.028}}, "structure_in_r²SCAN": {"conventional_cell": {"lengths_A": [4.174, 4.174, 9.8207], "angles_deg": [90.0, 90.0, 90.0]}, "primitive_vectors_A": [[-2.087, 2.087, 4.9103], [2.087, -2.087, 4.9103], [2.087, 2.087, -4.9103]], "fractional_sites": [["Y", 0.0, 0.0, 0.0], ["Pt", 0.75, 0.25, 0.5], ["Pt", 0.25, 0.75, 0.5], ["Si", 0.3812, 0.3812, 0.0], ["Si", 0.6188, 0.6188, 0.0]]}, "run_times": ["r²SCAN relaxation of the crystal, with a search for lower electronic states, in our DFT code (5 atoms): 278 s on 32 vCPUs (AMD EPYC).", "r²SCAN Fermi sheets at 295 K, with their orbits in a magnetic field, in our DFT code (5 atoms): 185 s on 16 vCPUs (AMD EPYC).", "r²SCAN Fermi sheets at 0 K, with their orbits in a magnetic field, in our DFT code, 2 runs (5 atoms): 29 to 98 s each on 16 vCPUs (AMD EPYC, Intel Xeon).", "PBEsol Fermi sheets at 295 K, with their orbits in a magnetic field, in our DFT code (5 atoms): 192 s on 16 vCPUs (AMD EPYC).", "LAK Fermi sheets at 295 K, with their orbits in a magnetic field, in our DFT code (5 atoms): 319 s on 16 vCPUs (AMD EPYC 9755).", "HSE06 Fermi sheets at 295 K, with their orbits in a magnetic field, in our DFT code (5 atoms): 253 s on 16 vCPUs (Intel Xeon).", "r²SCAN with spin–orbit coupling Fermi sheets at 295 K, with their orbits in a magnetic field, in our DFT code (5 atoms): 101 s on 16 vCPUs (AMD EPYC)."]}